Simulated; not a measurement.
{"formula": "Ag2Co2F7", "space_group": "I4_1/amd", "property": "magnetocrystalline anisotropy and orbital moments", "method": {"name": "r²SCAN with spin–orbit coupling, by second variation with a local stand-in for r²SCAN's exchange–correlation kernel in the spins' response", "program": "dft", "known_error": "On 20 ferromagnetic metals in our tests, given their measured structures and orders, it had the measured easy direction for 15 and the anisotropy constant within a factor of two for 10, but another order can reverse its sign."}, "notes": ["The finest k-mesh has 1,000 points, with 158 empty bands and a smearing of 0.1 eV.", "In the calculated order, spins are opposed in all of the Co–Co pairs at 3.68 Å and in none at 3.71 Å. The real crystal's pattern can be another.", "An element's sites are numbered as they come in the structure.", "The remaining notes are on the crystal's structure and ground state.", "r²SCAN+U can choose the wrong magnetic order, or give one to a crystal that really has none.", "With a U, an order of the d orbitals can distort a crystal far more than it really does."], "caution": "The crystal's structure or ground state is in some doubt; see the notes after the results.", "values": {"anisotropy_constant_MJ_per_m3": null}, "structure": {"origin_choice": 2, "cell": {"a": 7.412, "c": 10.355}, "sites": [["Ag", "8c", 0, 0, 0], ["Co", "8d", 0, 0, 0.5], ["F", "4a", 0, 0.75, 0.125], ["F", "8e", 0, 0.25, 0.1795], ["F", "16g", 0.3009, 0.5509, 0.875]], "relaxed_in": "r²SCAN+U (U = 2.3 eV on Co)", "starting_structure": "a guess, made by putting other elements into another crystal's structure, and relaxing or resizing it with learned potentials"}, "ground_state": {"method": "r²SCAN+U", "program": "dft", "energy_above_hull_meV_per_atom": 0, "magnetic_order": "antiferromagnetic"}, "notes_on_the_results": {"notes": ["None of the figures below is given as a value, since it is an oxide or a halide that comes out as a metal, which is often false and then spoils the anisotropy.", "Spin–orbit coupling is added to the collinear state by second variation. In r²SCAN the spin moments within atomic spheres are Ag ±0.09, Co ±2.81, F2 ±0.12 μB. This calculation leaves out the U, so its moments and gap differ from the ground state's.", "The spins come out lying in the plane at right angles to c. Along c they cost 0.309 meV per magnetic atom more, so K = −0.70 MJ/m³, to within about 0.13 from the k-points and their smearing.", "Orbital moments within atomic spheres, in second variation, with the spins along c and then along a, and positive where parallel to the atom's spin: Ag 0.033 and 0.030; Co 0.089 and 0.087 μB.", "The remaining notes are on the crystal's structure and ground state.", "The crystal's relaxation began in space group Fd-3m with 22 atoms in the primitive cell, and didn't keep that symmetry.", "The ground state's Fermi level lies about 0.3 eV below a gap of about 2.2 eV, with 2 holes between them for every 22 atoms.", "The crystal comes out as a metal with its U, which suits insulators: a U favours moments, and an order of charges or orbitals that would open a gap can be missed."]}, "run_times": {"this_property": ["r²SCAN single point with force-theorem magnetic anisotropy, 2 runs (22 atoms, 5×5×5 k-mesh, spin-polarised): 75 s and 3.6 min (10×10×10 k-mesh for the non-self-consistent bands) on 16 vCPUs (AMD EPYC).", "pymatgen, Ewald sums of magnetic dipoles: 1 s on 4 vCPUs (AMD EPYC).", "Together these used 77 vCPU-minutes."]}}